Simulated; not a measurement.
{"material": "amorphous Zn₄₆In₃₈Hf₁₆ oxide", "family": "amorphous oxide semiconductors", "design": {"base": "Zn", "second": "In", "second_percent": 38, "third": "Hf", "third_percent": 16, "fourth": null, "fourth_percent": 0}, "nominal_atomic_percent": {"Hf": 6.81, "In": 16.17, "O": 57.45, "Zn": 19.57}, "method": "One cell of this glass, which learned potentials quenched from the melt and DFT then relaxed. One cell's values scatter about the glass's. Springs kept the hot anions from pairing. So fast a quench leaves more disorder than a real glass has, and the composition may really crystallise or unmix. VASP then calculated the cells in r²SCAN+rVV10 at one k-point, without spin. A cell counts as relaxed if no force is over 0.15 eV/Å. A learned potential proposes how the ions follow a strain or a field, and directions in which it slides are pinned. That can leave one cell's modulus a fifth too high. The moduli are Voigt's averages, an upper bound. Neighbours are counted within 1.32 times the cation's usual distance to its three nearest anions, and their means are over the cations. The mean bond length averages each kind of bond's median. The formation energy is from the elements' crystals and molecules, whose runs had their own cutoff and k-meshes, with no correction. The electrons' responses are plain r²SCAN's. The spectrum is of independent electrons on a finer mesh, with the empty bands raised by HSE06's shift. Tauc's line is fitted where α is 30,000 to 200,000 per cm, and no gap is given where it ends well below the cells' lowest transitions. The index is at 633 nm, from ε∞ in a finite field, with that spectrum's dispersion.", "check_against_measurements": {"summary": "Against measurements on dense films and bulk glasses of oxides and oxynitrides, this method's mean error, and its root-mean-square error in a change, were: density 1% low and 5% (45 cases); Young's modulus 18% low and 21% (29 cases); index 1% high and 3% (34 cases); dielectric constant κ 3% low and 37% (76 cases); Tauc gap 13% low and 23% (31 cases, and 1 with no value). Over amorphous materials of all sorts, they were 1% high and 2% for 50 bond lengths, and 1% high and 13% for 53 coordination numbers. No formation energy or thermal conductivity was compared.", "properties": {"density": {"bar": "met", "least_change_taken_as_resolved": "12%"}, "Young's modulus": {"bar": "missed, with an error in a change of 21% (23% among films), against a bar of 11% and 64% for predicting no change", "least_change_taken_as_resolved": "26%"}, "refractive index": {"bar": "missed, with an error in a change of 4.1% among films, against a bar of 3.5% and 19% for predicting no change", "least_change_taken_as_resolved": "7%"}, "dielectric constant κ": {"bar": "missed, with an error in a change of 37% (45% among films), against a bar of 15% and 90% for predicting no change", "least_change_taken_as_resolved": "57%"}, "mean bond length": {"bar": "missed, with an error in a change of 2.7% among films, against a bar of 2% and 22% for predicting no change", "least_change_taken_as_resolved": "4%"}, "mean coordination number": {"bar": "missed, with an error in a change of 13% (15% among films), against a bar of 10% and 69% for predicting no change", "least_change_taken_as_resolved": "17%"}}}, "atoms_in_the_cell": {"Hf": 7, "In": 16, "O": 57, "Zn": 19}, "density_g_per_cm3": 6.971, "youngs_modulus_gpa": 112.373, "mean_coordination": 5.119, "mean_bond_length_angstrom": 2.096, "formation_energy_ev_per_atom": -2.097, "bulk_modulus_gpa": 106.797, "shear_modulus_gpa": 42.417, "failures": [], "structure_from_the_learned_potential": {"cubic_cell_side_angstrom": 10.756, "positions_angstrom": {"Hf": [[4.502, 6.335, 4.487], [9.621, 4.131, 9.74], [9.644, 2.772, 2.344], [4.55, 3.866, 7.506], [5.389, 6.681, 10.049], [10.497, 7.981, 3.394], [3.149, 1.787, 10.442]], "In": [[2.486, 8.938, 9.661], [5.735, 1.752, 2.191], [5.604, 8.656, 7.425], [6.673, 3.667, 4.705], [8.089, 2.29, 7.358], [0.829, 0.106, 4.818], [2.666, 6.901, 7.129], [2.92, 9.849, 2.454], [3.899, 1.748, 5.141], [0.012, 1.156, 8.949], [8.079, 1.171, 10.595], [7.526, 5.342, 2.162], [8.724, 0.018, 3.52], [5.594, 10.068, 10.676], [1.313, 3.121, 7.06], [1.64, 4.83, 4.013]], "O": [[8.965, 4.19, 0.957], [9.05, 6.838, 1.861], [0.721, 10.079, 9.675], [7.867, 4.321, 6.384], [7.504, 9.082, 3.144], [6.491, 6.333, 3.814], [5.747, 8.059, 0.718], [9.883, 9.557, 4.832], [4.617, 7.314, 6.264], [3.545, 5.539, 2.858], [2.51, 2.93, 4.213], [0.607, 0.777, 6.81], [3.246, 2.287, 6.997], [2.862, 0.216, 4.269], [2.697, 4.84, 7.829], [9.106, 5.725, 8.742], [1.41, 9.012, 3.746], [8.763, 0.6, 8.571], [4.701, 10.486, 6.296], [8.199, 0.892, 5.663], [3.75, 0.024, 9.652], [10.054, 1.704, 0.343], [2.541, 6.277, 5.17], [4.353, 3.017, 9.418], [10.147, 3.046, 8.077], [10.013, 9.488, 2.012], [4.188, 8.302, 3.692], [3.627, 5.831, 0.081], [4.122, 7.877, 8.901], [6.218, 10.231, 8.661], [5.937, 2.323, 7.201], [5.682, 5.185, 8.529], [6.92, 7.501, 8.73], [7.949, 1.439, 2.175], [6.042, 1.514, 0.112], [8.628, 3.967, 3.673], [0.395, 4.288, 5.634], [9.451, 6.851, 4.743], [1.996, 0.74, 1.29], [1.658, 2.377, 9.347], [0.518, 4.983, 10.437], [1.412, 7.185, 8.868], [4.91, 10.513, 1.923], [6.056, 3.809, 2.68], [0.945, 6.495, 2.664], [2.194, 8.932, 6.798], [7.845, 3.079, 9.417], [10.493, 1.285, 3.447], [7.132, 8.986, 5.97], [6.239, 5.188, 0.451], [3.774, 2.704, 1.42], [7.814, 9.826, 0.061], [9.642, 8.769, 7.853], [0.637, 3.766, 2.369], [5.806, 1.66, 4.328], [4.91, 4.509, 5.559], [2.536, 8.528, 0.921]], "Zn": [[8.058, 9.266, 8.956], [7.409, 5.736, 7.808], [7.677, 7.683, 4.633], [0.279, 10.642, 0.874], [8.348, 8.542, 1.332], [6.418, 0.116, 5.497], [8.832, 9.884, 6.454], [2.05, 2.31, 2.48], [0.618, 9.615, 7.538], [2.179, 5.399, 9.662], [4.882, 0.813, 7.992], [2.693, 6.801, 1.66], [9.421, 4.982, 5.293], [6.106, 3.523, 10.101], [5.7, 8.741, 2.604], [3.409, 9.251, 5.305], [10.61, 5.524, 1.403], [4.503, 4.522, 1.522], [10.314, 7.122, 8.537]]}}, "structure_relaxed_by_dft": {"cubic_cell_side_angstrom": 10.767, "positions_angstrom": {"Hf": [[4.509, 6.341, 4.492], [9.64, 4.122, 9.755], [9.654, 2.774, 2.348], [4.559, 3.87, 7.515], [5.402, 6.692, 10.058], [10.495, 7.988, 3.394], [3.141, 1.788, 10.455]], "In": [[2.486, 8.947, 9.668], [5.739, 1.756, 2.192], [5.61, 8.669, 7.425], [6.684, 3.674, 4.702], [8.091, 2.296, 7.367], [0.835, 0.113, 4.815], [2.676, 6.908, 7.146], [2.928, 9.857, 2.461], [3.903, 1.754, 5.151], [0.013, 1.145, 8.95], [8.091, 1.176, 10.609], [7.534, 5.351, 2.158], [8.733, 0.017, 3.521], [5.595, 10.08, 10.686], [1.321, 3.134, 7.082], [1.641, 4.839, 4.023]], "O": [[8.972, 4.19, 0.959], [9.059, 6.851, 1.873], [0.728, 10.089, 9.685], [7.871, 4.325, 6.388], [7.529, 9.086, 3.15], [6.501, 6.324, 3.826], [5.765, 8.074, 0.717], [9.905, 9.568, 4.837], [4.627, 7.317, 6.269], [3.55, 5.546, 2.871], [2.516, 2.942, 4.223], [0.628, 0.765, 6.818], [3.249, 2.286, 7.012], [2.869, 0.219, 4.273], [2.707, 4.84, 7.834], [9.111, 5.723, 8.766], [1.409, 9.023, 3.733], [8.771, 0.596, 8.572], [4.704, 10.498, 6.307], [8.209, 0.906, 5.668], [3.741, 0.025, 9.664], [10.068, 1.716, 0.34], [2.549, 6.284, 5.183], [4.36, 3.003, 9.42], [10.154, 3.041, 8.081], [10.015, 9.498, 2.014], [4.202, 8.312, 3.698], [3.637, 5.847, 0.084], [4.122, 7.881, 8.91], [6.21, 10.243, 8.669], [5.937, 2.325, 7.204], [5.678, 5.191, 8.544], [6.923, 7.511, 8.736], [7.96, 1.445, 2.178], [6.05, 1.505, 0.115], [8.639, 3.971, 3.675], [0.404, 4.307, 5.659], [9.455, 6.86, 4.746], [2.008, 0.739, 1.288], [1.65, 2.384, 9.353], [0.525, 4.978, 10.455], [1.406, 7.195, 8.877], [4.919, 10.524, 1.929], [6.068, 3.81, 2.676], [0.945, 6.505, 2.678], [2.21, 8.941, 6.815], [7.854, 3.079, 9.43], [10.503, 1.287, 3.45], [7.136, 9.011, 5.974], [6.248, 5.2, 0.447], [3.785, 2.709, 1.413], [7.82, 9.848, 0.053], [9.645, 8.774, 7.857], [0.639, 3.765, 2.382], [5.81, 1.664, 4.329], [4.92, 4.508, 5.56], [2.547, 8.543, 0.917]], "Zn": [[8.064, 9.292, 8.954], [7.417, 5.734, 7.813], [7.672, 7.687, 4.653], [0.284, 10.647, 0.879], [8.344, 8.551, 1.315], [6.42, 0.133, 5.512], [8.842, 9.9, 6.452], [2.067, 2.322, 2.477], [0.611, 9.609, 7.522], [2.189, 5.398, 9.673], [4.846, 0.817, 8.008], [2.696, 6.811, 1.663], [9.435, 4.985, 5.305], [6.108, 3.521, 10.122], [5.72, 8.76, 2.621], [3.418, 9.266, 5.313], [10.621, 5.531, 1.409], [4.503, 4.537, 1.521], [10.317, 7.125, 8.557]]}}, "run_times": ["melt and quench on the learned potential PET-MAD-S 1.6 (with VASP's single points, to correct its pressure), 6 runs (96 to 101 atoms): 2,099 to 3,380 s each on 16 vCPUs (AMD EPYC, Intel Xeon).", "r²SCAN+rVV10 relaxation in VASP, 6 runs (96 to 101 atoms): 1,094 to 10,574 s each on 16 vCPUs (AMD EPYC, Intel Xeon).", "r²SCAN response to a field in VASP, 3 runs (96 to 101 atoms): 1,212 to 3,721 s each on 16 vCPUs (AMD EPYC).", "r²SCAN+rVV10 force constants in VASP, 3 runs (96 to 101 atoms): 1,352 to 2,211 s each on 16 vCPUs (AMD EPYC, Intel Xeon).", "r²SCAN+rVV10 elastic constants in VASP, 5 runs (96 to 101 atoms): 2,700 to 6,548 s each on 16 vCPUs (AMD EPYC, Intel Xeon).", "HSE06 levels in VASP, 3 runs (96 to 101 atoms): 199 to 344 s each on 16 vCPUs (AMD EPYC, Intel Xeon).", "r²SCAN optical spectrum in VASP, 3 runs (96 to 101 atoms): 1,566 to 2,968 s each on 16 vCPUs (AMD EPYC, Intel Xeon)."]}